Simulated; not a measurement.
{"title": "A matched pair for the selective deposition of HfO₂: Hf(NEtMe)₄, with no inhibitor, on Cu(111) and on crystalline HfO₂", "precursor": "Hf(NEtMe)₄ [tetrakis(ethylmethylamido)hafnium]", "series": ["Selective deposition: each precursor, with no inhibitor, on two surfaces. The first is bare Cu(111), and the second is hydroxylated monoclinic HfO₂(-111), with 2.3 terminal OH and 2.3 bridging OH per nm²", "Selective deposition: Hf(NEtMe)₄ [tetrakis(ethylmethylamido)hafnium], with no inhibitor, on two surfaces. The first is bare Cu(111), and the second is each member in turn"], "method": "Plane-wave PAW DFT, on periodic slabs. Learned potentials quenched any glass and proposed the poses and paths, and r²SCAN+rVV10 refined the lowest, so it gives the structures, bond lengths and charges. The other functionals' energies are single points on those structures, with hybrids only where the slab has a gap. A lower pose or path may exist, and only a few sorts of first reaction were searched.", "known_errors": "Such calculations failed our test of whether they predict a measured selectivity. A kinetic rule, which we fixed beforehand, turned their energies into a call of growth on one surface, on the other, or with no selectivity. It was right for 22 of 50 published cases (44%), where always saying “no selectivity” is right for 25. Of the 25 selective cases it got 6 and had 3 backwards, and it called 9 of the other 25 selective. Where all the functionals agreed it was right for 19 of 38. On 24 further cases it got 11, as does that same guess. This tests the slabs, the energies and that rule together, and says nothing of any one energy's accuracy. The simpler comparisons of rates that are given here weren't tested themselves, and neither they nor the methods' agreement should be read as a forecast of whether or where a film grows. Each surface is one small, ideal patch, which is taken to stay as it is. A rate is that of the most reactive site that was found, however scarce, so a face with few such sites can seem as reactive as one with many. Steps, grain boundaries, dirt, later reactions, the precursor's decomposition in the gas and the growth of nuclei are left out, so a ratio of first steps' rates isn't a film's selectivity. This method's transition states missed our check against measurements: r²SCAN+rVV10 put 18 of 19, mostly of small molecules on silicon and metals, lower against the gas than experiments do, and was off by 0.38 eV on average (76% of their mean size, or 3.7 decades in a rate at 250 °C), and rev-vdW-DF2 by 0.30 eV (59%). A second check judged r²SCAN+rVV10's mean errors by pass marks that we fixed beforehand. Its measurements are mostly of small molecules, and its desorptions mostly of weakly bound ones, near 200 K. The 55 free-energy barriers to desorption from metals were 22% off, mostly too high, which passes, but is no better than guessing one value for all (rev-vdW-DF2 was 30% off, mostly too low, and misses). Without Au and Ag r²SCAN+rVV10's error is 32%, which would miss. The 31 on bare oxides and graphite were 18% off, which passes (rev-vdW-DF2 was 29% off, and misses). The 20 prefactors of desorption were 1.5 decades off, mostly too high, which only just passes, but is no better than guessing one value for all. The 16 free-energy barriers to a first reaction on metals were 26% off, mostly too low, which misses (rev-vdW-DF2 was 26% off, mostly too low, and misses). The 14 free-energy barriers to a layer's decomposition on metals were 51% off, mostly too high, which misses, and is no better than guessing one value for all (rev-vdW-DF2 was 50% off, and misses). The worst was four times too high, in a perfect layer that left its fragments no free site, and 3 more layers gave no value. The 10 chances that a precursor reacts at a collision were 4.2 decades off, too high in 8, which misses, and is no better than guessing one value for all (rev-vdW-DF2 was 4.0 decades off, too high in 8, and misses). About half of those references are our estimates from the dose that saturates a face, whereas the calculation is for its best site. The 12 chances that H₂ or CH₄ reacts at a collision with a metal were 1.6 decades off, too high in 12, which passes (rev-vdW-DF2 was 1.0 decades off, too high in 10, and passes). The 43 full layers' densities were 27% off, which misses. On metals the outcome was right for 42 of 43 molecules that react on heating, and 18 of 27 that leave whole, which misses. Another 5 of its slowest cases hadn't ended. No rate was checked for a precursor of Mo, Ru or Hf, on a native oxide, or for any precursor on a layer.", "definitions": "Energies are electronic ones, in eV, with no zero-point term. A binding energy, a top and a reaction energy count from the surface and the molecule apart, and are negative where they lie lower. A reaction's top is its highest saddle, or what stands in for one, and its products may lie higher still. Its barrier is that top above the whole molecule's bound state, as it's given. No barrier was searched between that state and the gas or a path's start, so the desorption barrier is taken as the binding's size. A reaction's values are those of the site where its path was followed, and its product may lie lower at another. A table of the fastest reaction's rates takes each method's own fastest at each temperature. A star marks what is bound to the surface, and ·H a molecule or ligand that has taken up a hydrogen.", "rates": {"about": "Rates are by transition-state theory, from each named method's energies on r²SCAN+rVV10's structures, with a value for each temperature. The spread is the range of the methods' logarithms. rev-vdW-DF2 and optB88-vdW are close kin, so their agreement shows little. Gases are ideal, with their translation, rigid rotation, symmetry number and spin. Calculated vibrations are r²SCAN+rVV10's harmonic ones, of the whole molecule and of the surface's light atoms that it engages. A small imaginary one counts as real, and any under 50 cm⁻¹ is raised to that. Estimated vibrations come from a rule of ours, which turns a gas's rigid motions into soft vibrations and is fitted to calculated ones, so their prefactors are only typical ones. On 919 calculated states, most of them outside that fit, it misses the free energy's thermal part by 12% on average (about 13-fold in a rate at 280 °C), and by far more with bulky ligands, so it's shifted to match a like calculated state where there is one. Every site is taken to cover 0.2 nm², to match the calculated one, to ignore its neighbours and to trap each molecule that strikes it while it's empty. Desorption follows from that by detailed balance. “At once” marks a constant over kT/h, about 10¹³ s⁻¹, where this theory fails and no spread is given. A reaction's rate is how fast an unreacted site is converted for good, if that were its only reaction. A product can fall back until its by-product leaves, or until a further step uses it up, which is assumed to take a second. Only the time that a site spends unreacted is counted, so a rate can exceed that step's. An H atom that splits off an arriving molecule on a metal is assumed not to return. The rate includes the wait for a molecule, so it can't exceed the collisions, and methods that all reach that limit may still differ on the barrier. Tunnelling, other conformers and a weakly bound molecule's free gliding are left out, so the spread isn't the whole error. These are single steps on an ideal face, and not rates of growth.", "celsius": [150, 250, 350], "pressures_Pa": {"precursor": 10}}, "surfaces": {"Cu(111)": {"is": "bare Cu(111)", "work_function_eV": {"r²SCAN+rVV10": 4.94}}, "crystalline HfO₂": {"is": "hydroxylated monoclinic HfO₂(-111), with 2.3 terminal OH and 2.3 bridging OH per nm²", "note": "A terminal OH can lean over to bridge two Hf at almost no change of energy, so an adsorbate can move it. On the like face of ZrO₂ every OH is bridging.", "slab's_band_edges_from_the_vacuum_eV": {"r²SCAN+rVV10": {"highest_filled": -7.01, "lowest_empty": -2.15}, "HSE06-D3(BJ)": {"highest_filled": -7.74, "lowest_empty": -1.76}}}}, "precursor_on_the_clean_surfaces": {"Cu(111)": {"cell": "1.48 nm², 108 atoms before the gas, 3×3 k-points and 510 eV", "whole_molecule": {"held_by": "3 bonds between its Hf and the face's Cu and 2 bonds between its N and the face's Cu", "shortest_distances_Å": {"its Hf to the face's Cu": 3.02, "its N to the face's Cu": 2.22}, "its_most_stretched_bond": "Hf–N, by 4%", "bader_charge_of_the_bound_molecule_e": 0.11, "binding_energy_eV": {"r²SCAN+rVV10": -1.93, "rev-vdW-DF2": -1.32, "optB88-vdW": -1.54, "spread": "0.61 eV (32%)"}, "vibrations": "calculated", "desorption": {"log10_prefactor_per_second_at_250_C": 21.7, "log10_rate_constant_per_second": {"r²SCAN+rVV10": [-0.3, 3.9, 6.7], "rev-vdW-DF2": [6.9, 9.7, 11.6], "optB88-vdW": [4.3, 7.7, 9.9], "spread": [7.2, 5.8, 4.9]}}}, "fastest_reaction_by_r²SCAN+rVV10_at_250_C": {"equation": "Hf(NEtMe)₄ → C₁₂H₃₁HfN₄* + H*, by C–H scission", "doubts": ["Some of these results are doubtful; see the notes after them."], "sort": "scission of one of its C–H bonds", "lengths_at_its_top_Å": {"C–H, parting": 1.64}, "bader_charge_of_the_gas's_atoms_at_its_end_e": 0.3, "reaction_energy_eV": {"r²SCAN+rVV10": -1.64, "rev-vdW-DF2": -1.05, "optB88-vdW": -1.23, "spread": "0.59 eV (36%)"}, "vibrations": "calculated and estimated", "log10_prefactor_per_second_at_250_C": 13.6, "notes_on_the_results": {"doubts": ["By r²SCAN+rVV10 at 250 °C its H could return within a second, so its rate holds only if that H is carried off."]}}, "log10_rate_of_the_fastest_reaction_per_site_per_second": {"r²SCAN+rVV10": [4.1, 4.1, 4.0], "rev-vdW-DF2": [4.1, 3.6, 2.6], "optB88-vdW": [4.1, 4.0, 3.7], "spread": [0.0, 0.5, 1.4]}, "other_reactions": [{"equation": "Hf(NEtMe)₄ → Hf(NEtMe)₃* + NEtMe*", "doubts": ["Some of these results are doubtful; see the notes after them."], "r²SCAN+rVV10": {"reaction_energy_eV": -2.09}, "notes_on_the_results": {"doubts": ["At 250 °C its product mostly falls back.", "Its reaction energy is that of a lower form of the product, to which no way was calculated."]}}]}, "crystalline HfO₂": {"cell": "1.31 nm², 126 atoms before the gas, 1×1 k-points and 540 eV", "whole_molecule": {"held_by": "2 bonds between its N and the face's Hf and 2 bonds between its Hf and the face's O", "shortest_distances_Å": {"its N to the face's Hf": 2.31, "its Hf to the face's O": 2.39}, "its_most_stretched_bond": "Hf–N, by 11%", "bader_charge_of_the_bound_molecule_e": 0.14, "binding_energy_eV": {"r²SCAN+rVV10": -2.5, "rev-vdW-DF2": -1.77, "optB88-vdW": -2.26, "HSE06-D3(BJ)": -2.63, "ωB97M-V": -2.77, "spread": "1.00 eV (40%)"}, "vibrations": "calculated"}, "fastest_reaction_by_r²SCAN+rVV10_at_250_C": {"equation": "O–H* + Hf(NEtMe)₄ → O–Hf(NEtMe)₃* + HNEtMe", "sort": "exchange of its NEtMe with the face's O–H", "lengths_at_its_top_Å": {"O–H, parting": 1.13, "H–N, forming": 1.45, "Hf–O, forming": 2.77}, "desorption_barrier_of_the_by_product_eV": {"r²SCAN+rVV10": 0.52, "rev-vdW-DF2": 0.36, "optB88-vdW": 0.56, "HSE06-D3(BJ)": 0.48, "ωB97M-V": 0.66, "spread": "0.30 eV (58%)"}, "vibrations": "calculated", "log10_prefactor_per_second_at_250_C": 12.2}, "log10_rate_of_the_fastest_reaction_per_site_per_second": {"r²SCAN+rVV10": [4.1, 4.1, 4.0], "rev-vdW-DF2": [4.1, 4.0, 2.8], "optB88-vdW": [4.1, 4.1, 4.0], "HSE06-D3(BJ)": [4.1, 4.1, 4.0], "ωB97M-V": [4.1, 4.1, 4.0], "spread": [0.0, 0.1, 1.2]}, "other_reactions": [{"equation": "Hf(NEtMe)₄ → Hf(NEtMe)₃* + NEtMe*, with further changes of bonds", "doubts": ["Some of these results are doubtful; see the notes after them."], "r²SCAN+rVV10": {"reaction_energy_eV": -3.26}, "notes_on_the_results": {"doubts": ["Bonds other than its own changed too, and the energies include that.", "On its path the molecule comes near its periodic image, so the values include that contact.", "Its reaction energy is that of a lower form of the product, to which no way was calculated."]}}]}}, "comparison": {"about": "These are calculated steps on ideal slabs, and no forecast of whether or where a film grows, even where the methods agree. A rule that we built on such steps called 22 of 50 published cases of selective deposition rightly (44%), where always saying “no selectivity” gets 25. What follows comes from the same states as the rates above. The precursor's uptake is how often an empty site gains it for at least a second. Where the bound molecule stays that long, every collision is assumed to count, less any that a calculated saddle before that state turns back. Otherwise it's the collisions times the chance of its likeliest reaction that leaves its central atom there. It has a range where a product can fall back or carry that atom off, or where the whole molecule, if it ignored its neighbours, would fill most sites but leaves within a second, as the further step that uses that state up takes a second or no time. Where r²SCAN+rVV10 has a by-product leave within that second, its calculated exit is the further step, and gives no range.", "log10_of_the_precursor's_uptake_on_Cu(111)_over_that_on_crystalline HfO₂": {"r²SCAN+rVV10": [0.0, 0.0, 0.0], "rev-vdW-DF2": [0.0, -0.4, -0.2], "optB88-vdW": [0.0, 0.0, -0.3], "spread": [0.0, 0.4, 0.3]}, "at_250_C": "By r²SCAN+rVV10, on Cu(111) the precursor is taken up by reacting (Hf(NEtMe)₄ → C₁₂H₃₁HfN₄* + H*, by C–H scission), at about 10^4 s⁻¹. On Cu(111) that holds only if the H that it loses doesn't return. On crystalline HfO₂ the precursor is taken up by reacting (O–H* + Hf(NEtMe)₄ → O–Hf(NEtMe)₃* + HNEtMe), at about 10^4 s⁻¹. Its calculated uptake is within tenfold on the two by all 3 methods. It's over 1 s⁻¹ on both by all 3 methods."}, "run_times": {"about": "Measured hours of all the calculations that this pair draws on, most of which other records share. A card is a GPU.", "programs": ["dft", "dft", "PET-MAD-S 1.6.0", "simple-dftd3 1.7"], "r²SCAN+rVV10": {"core_hours": 1428.5}, "rev-vdW-DF2": {"core_hours": 61.43}, "optB88-vdW": {"core_hours": 58.29}, "HSE06-D3(BJ)": {"core_hours": 60.95}, "ωB97M-V": {"core_hours": 257.9, "card_hours": 0.01}, "searches, and other runs": {"core_hours": 259.07, "card_hours": 0.13}}}